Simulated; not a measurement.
{"step": "Ru(CH2CHCHCH2)(PhEt)* → Ru(cyclo[C(CHCH3)CHCHCHCHCH])(CH2CHCHCH2)* + H*", "abbreviations": {"PhEt": "ethylbenzene, C8H10"}, "face": "Ru(0001)", "about": "Part of a network of reactions for the thermal atomic layer deposition of Ru on itself. The slab was cut from the crystal at rev-vdW-DF2's lattice (a = 2.711, c = 4.276 Å), and is 6.4 Å thick, with its lowest 50% of atoms held. In rev-vdW-DF2's tests of this slab with Cl, CO and an adatom, a finer k-mesh than the energies' moved an energy of adsorption by up to 0.01 eV (0.5%), a wider cell (where the site was the same) by 0.01 eV (0.6%), and more held layers by 0.07 eV (3.3%), where the percentages are of those energies' mean size.", "method": "Plane-wave PAW DFT in our DFT code. rev-vdW-DF2 made the structures and vibrations, from starts that learned potentials proposed, and r²SCAN+rVV10, optB88-vdW and RPBE are single points on those structures. optB88-vdW is close kin to rev-vdW-DF2, so their agreement shows little, and RPBE has no dispersion, so it binds large fragments too weakly. A star marks what is adsorbed. Each fragment is alone in its cell on a clean face, where a film that grows is crowded and rough. Energies are electronic, with no zero-point energy unless they say so. The slab is Ru100, with its lowest 50 atoms held, in a cell of 1.59 nm² by 25 Å, with a dipole correction. Its k-mesh is 2×2 shifted for structures and 3×3 shifted for energies, which are extrapolated from a Gaussian smearing of 0.2 eV. Each energy had a search for lower electronic states. rev-vdW-DF2's also tested for a magnet, and the other methods have spin only where it found one. Wavenumbers are with the slab held still, so by the reduced mass the stretch of a bond to one of its atoms is too low, by up to about half where that atom is much the lighter. Reactants and products are each at their lowest found, and apart, from runs that aren't among those timed here. For a metal complex that any cycle doses, a whole silane, H2, O2, O3 and N2O, that is only among the forms in which it lands from the gas. Free molecules and solids were relaxed in rev-vdW-DF2 too, in cells and meshes of their own, and each method has one cutoff for them and the slab. Atoms count as bonded within 1.22 times the sum of their covalent radii plus 0.1 Å, and hollows of different stacking aren't told apart.", "search": "The learned potential PET-MAD began 18 scans and 40 guesses with the bonds half made, and refined the lowest, which it also tried at 24 other places. Another learned potential climbed from 32 copies of the lowest tops. A second search began from a low pose of Ru(CH2CHCHCH2)(PhEt)* that DFT had relaxed, and DFT also tried pulling that apart. DFT tried 2 of the lowest paths, and a lower one may exist. Moves between sites and conformers are taken to be faster than the step. One calculator jumped between all these structures, which is the likely cause of any warning on its trajectory's energy.", "known_errors": ["Against 15 barriers of small molecules on Ru, Rh, Ir and NiAl, derived from measurements (three are those of functionals that match molecular beams, one of them RPBE), the mean absolute error was 0.41 eV (46% of the mean size) in rev-vdW-DF2, 0.50 (55%) in r²SCAN+rVV10, 0.35 (39%) in optB88-vdW and 0.16 (18%) in RPBE. On average rev-vdW-DF2 put the 7 from the gas 0.56 eV (77%) too low, the 5 splittings on the surface 0.29 eV (31%) too low and the 3 recombinations 0.28 eV (22%) too high. In rev-vdW-DF2, 29 differences between them of over 0.2 eV (0.87 on average) were 58% off, and 86% had the right sign. So rev-vdW-DF2 missed our pass mark (0.2 eV and 25%, with differences under 50% off and 85% right in sign). RPBE met it. Trends between faces are barely tested. No measured case had a halogen, a precursor or a large ligand, or was on Mo or a silicide.", "In all 26 whole reactions that were checked against tabulated enthalpies (of metal halides, carbonyls and RuO₄), all four methods put the way from the gaseous precursor to the film too far uphill, by a mean 1.6 to 1.9 eV a molecule (47% to 57% of the mean size). Their spread doesn't show this error, and how it's shared among the steps is unknown.", "A random 162 steps were searched again on PET-MAD alone, about three times as hard and from another seed. In rev-vdW-DF2 its top was over 0.1 eV lower (about 14% of a typical barrier) in 24, and that much higher in 11. Only 10 of the lower ones were converged saddles that lead to the products, and those were at most 0.5 eV lower.", "As a test of the program alone, VASP made r²SCAN+rVV10 single points on the same structures for 1099 steps of smaller fragments without spin. Its barriers differed from our DFT code's by a mean 0.004 eV (0.6% of their mean size), and by at most 0.03."], "outcome": "The top is a saddle that was converged on DFT's forces, with a negative curvature along its mode. DFT relaxations from its two sides gave the structures before and after it. Those could stop at 0.05 eV/Å, so either may be a shelf and no true minimum.", "top_above_the_reactants_eV": {"rev-vdW-DF2": 0.6, "r²SCAN+rVV10": 0.56, "optB88-vdW": 0.67, "RPBE": 0.89, "range": "0.33 eV, 49% of their mean size (0.11 eV without RPBE)"}, "top_above_the_free_molecule_eV": {"rev-vdW-DF2": -2.93, "r²SCAN+rVV10": -3.45, "optB88-vdW": -2.74, "RPBE": 0.15, "range": "3.60 eV, 155% of their mean size (0.71 eV without RPBE)", "signs": "differ, but only by RPBE's"}, "reaction_energy_eV": {"rev-vdW-DF2": -1.08, "r²SCAN+rVV10": -1.31, "optB88-vdW": -0.91, "RPBE": -0.32, "range": "0.99 eV, 109% of their mean size (0.40 eV without RPBE)", "signs": "agree"}, "rates": {"about": "By transition-state theory, at kT/h over the highest in free energy of the top and the two sides, with no tunnelling, diffusion or count of equivalent paths. Where two fragments meet, a constant is per site, and is to be multiplied by both coverages. The adsorbate's atoms vibrate harmonically on a rigid slab, with imaginary modes and those under 50 cm⁻¹ raised to that, which understates the entropy of what is loosely bound.", "°C": [200, 300, 400], "forward": {"rev-vdW-DF2_zero_point_change_to_the_top_eV": -0.12, "rev-vdW-DF2_prefactor_over_the_top_at_300_°C_per_s": "1.6e+12", "log10_rate_constant_per_s": {"rev-vdW-DF2": [7.1, 8.0, 8.7], "r²SCAN+rVV10": [7.4, 8.3, 8.9], "optB88-vdW": [6.3, 7.3, 8.1], "RPBE": [3.9, 5.4, 6.5], "range": [3.5, 2.9, 2.4], "range_without_RPBE": [1.1, 1.0, 0.8]}}, "backward": {"rev-vdW-DF2_zero_point_change_to_the_top_eV": 0.07, "rev-vdW-DF2_prefactor_over_the_top_at_300_°C_per_s": "3.0e+13", "log10_rate_constant_per_s": {"rev-vdW-DF2": [-5.2, -1.9, 0.4], "r²SCAN+rVV10": [-7.4, -3.7, -1.1], "optB88-vdW": [-4.2, -1.0, 1.1], "RPBE": [-0.3, 2.2, 3.9], "range": [7.1, 5.9, 5.0], "range_without_RPBE": [3.2, 2.7, 2.2]}}, "from_the_gas": {"about": "Of an ideal gas that is trapped at every collision, and then either leaves or takes this step, on 15 sites a nm².", "collisions_per_site_and_s_at_10_Pa": [5000.0, 4500.0, 4200.0], "log10_chance_per_collision": {"rev-vdW-DF2": [0.0, 0.0, 0.0], "r²SCAN+rVV10": [0.0, 0.0, 0.0], "optB88-vdW": [0.0, 0.0, 0.0], "RPBE": [-5.6, -5.5, -5.4], "range": [5.6, 5.5, 5.4], "range_without_RPBE": [0.0, 0.0, 0.0]}}}, "in_rev-vdW-DF2": {"apart": {"Ru(CH2CHCHCH2)(PhEt)*": "Ru to 3 Ru; C to 1 Ru (×6)", "Ru(cyclo[C(CHCH3)CHCHCHCHCH])(CH2CHCHCH2)*": "Ru to 4 Ru; C to 1 Ru (×9); C to 2 Ru", "H*": "H to 3 Ru"}, "along_the_path": {"before": {"eV_against_the_top_on_the_structures_mesh": -0.11, "parting_C16–H18_Å": 1.16, "bonded": "Ru to 3 Ru; H to 1 Ru; C to 1 Ru (×5)"}, "top": {"eV_against_the_top_on_the_structures_mesh": 0.0, "parting_C16–H18_Å": 1.43, "bonded": "Ru to 4 Ru; C to 1 Ru (×5); H to 1 Ru"}, "after": {"eV_against_the_top_on_the_structures_mesh": -0.63, "parting_C16–H18_Å": 2.38, "bonded": "Ru to 3 Ru; C to 1 Ru (×5); H to 3 Ru"}}, "at_the_top": {"bonds_to_the_slab_Å": {"Ru1–Ru(s)": [2.42, 2.6, 3.06, 3.09], "C16–Ru(s)": [2.33], "H18–Ru(s)": [1.7], "C20–Ru(s)": [2.13], "C22–Ru(s)": [2.39], "C24–Ru(s)": [2.21], "C28–Ru(s)": [2.24]}, "own_bonds_Å": {"Ru1–C2": 2.18, "Ru1–C5": 2.17, "C2–C5": 1.43, "Ru1–C7": 2.24, "C5–C7": 1.42, "Ru1–C9": 2.29, "C7–C9": 1.41, "C12–C16": 1.52, "C16–C19": 1.48, "C19–C20": 1.45, "C20–C22": 1.46, "C22–C24": 1.44, "Ru1–C26": 2.15, "C24–C26": 1.49, "C19–C28": 1.47, "C26–C28": 1.48}, "bader_charge_e": -0.38, "bader_charges_e": {"Ru1": 0.44, "C2": -0.15, "C5": -0.09, "C7": -0.08, "C9": -0.13, "C12": 0.02, "C16": -0.08, "C19": -0.08, "C20": -0.12, "C22": -0.13, "C24": -0.1, "C26": -0.09, "C28": -0.15}, "work_function_eV": {"clean": 5.29, "with_it": 4.2}, "d_band_centre_of_the_bonded_atoms_when_clean_eV": -1.46, "largest_move_of_a_slab_atom_Å": 0.11, "wavenumbers_cm-1": "766i 46 56 78 88 89 117 124 143 161 192 234 255 273 280 287 297 346 363 386 404 413 467 483 506 544 564 572 611 621 703 713 733 777 799 821 840 849 865 880 905 909 924 926 941 952 985 1013 1030 1042 1044 1078 1107 1121 1157 1161 1205 1234 1254 1282 1319 1339 1352 1355 1359 1386 1412 1418 1423 1435 1463 1801 2856 2909 2911 2951 2972 2979 2999 3004 3020 3031 3045 3059 3062 3081 3100", "structure_Å": "Ru1 0.00 0.00 2.06; C2 -1.44 1.31 3.03; H3 -1.34 2.40 2.91; H4 -2.46 0.95 2.83; C5 -0.63 0.67 4.02; H6 0.07 1.25 4.63; C7 -0.60 -0.75 4.08; H8 0.15 -1.23 4.72; C9 -1.34 -1.50 3.15; H10 -2.35 -1.20 2.85; H11 -1.16 -2.58 3.07; C12 4.87 -4.02 3.09; H13 5.77 -3.78 2.49; H14 4.98 -3.53 4.08; H15 4.87 -5.11 3.24; C16 3.59 -3.56 2.41; H17 2.70 -3.91 2.96; H18 3.48 -4.66 1.50; C19 3.46 -2.12 2.11; C20 4.62 -1.24 2.10; H21 5.55 -1.59 2.54; C22 4.41 0.20 2.06; H23 5.29 0.82 2.28; C24 3.11 0.79 2.27; H25 3.11 1.80 2.68; C26 2.03 -0.11 2.76; H27 1.89 0.01 3.85; C28 2.14 -1.51 2.30; H29 1.44 -2.21 2.77; Ru(s) 1.92 -1.37 0.07; Ru(s) 0.63 1.11 0.00; Ru(s) -0.79 -1.39 0.02; Ru(s) -2.06 0.99 0.03; Ru(s) 3.37 -3.71 0.10; Ru(s) 4.74 -1.35 -0.02; Ru(s) 3.33 1.00 0.08"}}, "notes": ["Whatever has over nine atoms other than H is in a wider cell than the rest. Each energy is taken against its own cell's clean slab."], "doubts": ["Some of these results are doubtful; see the notes after them."], "notes_on_the_results": {"doubts": ["Ru(CH2CHCHCH2)(PhEt)* is 0.16 eV higher in rev-vdW-DF2 in the lowest pose found with no bond past the usual limit.", "Ru(cyclo[C(CHCH3)CHCHCHCHCH])(CH2CHCHCH2)* has a ring that lies on the slab, and holds its Ru by only one carbon, so it's well on the way to splitting."]}, "run_times": ["a search for a fragment's poses with the learned potential PET-MAD (129 atoms): 1,349 s on 16 vCPUs (AMD EPYC).", "a search for a step's saddles with the learned potential PET-MAD, 2 runs (129 atoms): 957 to 1,483 s each on 16 vCPUs (AMD EPYC).", "rev-vdW-DF2 search for a saddle and its ends in our DFT code, with the learned potential PET-MAD choosing the steps, 3 runs (129 atoms): 3,281 to 10,855 s each on 16 vCPUs (AMD EPYC, Intel Xeon).", "rev-vdW-DF2 relaxation of a slab in our DFT code (100 atoms): 82 s on 16 vCPUs (AMD EPYC).", "rev-vdW-DF2 single point on a slab in our DFT code, with a search for lower electronic states, 2 runs (100 atoms): 47 to 779 s each on 16 vCPUs (AMD EPYC).", "r²SCAN+rVV10 single point on a slab in our DFT code, with a search for lower electronic states, 2 runs (100 to 129 atoms): 266 to 489 s each on 16 vCPUs (AMD EPYC).", "optB88-vdW single point on a slab in our DFT code, with a search for lower electronic states, 2 runs (100 to 129 atoms): 78 to 153 s each on 16 vCPUs (AMD EPYC).", "RPBE single point on a slab in our DFT code, with a search for lower electronic states, 2 runs (100 to 129 atoms): 54 to 129 s each on 16 vCPUs (AMD EPYC).", "searches for saddles and their ends with a learned potential, and not DFT (129 atoms): 19 s on one shared H100.", "a run of our DFT code that needed more memory (129 atoms): 1,413 s on 16 vCPUs (AMD EPYC).", "rev-vdW-DF2 single point on a slab in our DFT code, with a search for lower electronic states (129 atoms): 392 s on 32 vCPUs (AMD EPYC).", "rev-vdW-DF2 force constants of an adsorbate by finite differences in our DFT code, 5 runs (129 atoms): 1,508 to 1,902 s each on 16 vCPUs (AMD EPYC, Intel Xeon)."]}